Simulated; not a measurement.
{"property": "capture of carriers at a defect's level", "host": "β-Si₃N₄", "formula": "Si3N4", "space_group": "P6_3/m", "defect": "Tc on a site of Si", "symbol": "Tc_Si", "level": "(-5/-6)", "series": ["Capture at the levels of Tc_Si in β-Si₃N₄", "Capture at the (-5/-6) level of Tc_Si in β-Si₃N₄, alone and with a neighbouring defect", "Capture at the (-5/-6) level of defects on a site of Si in β-Si₃N₄", "Capture at the (-5/-6) level of Tc on a cation's site, in several hosts"], "method": "Every value is calculated by DFT, and not measured, in our plane-wave PAW DFT code. Each is under its method's name: the screened hybrid HSE06; DD-r²SCAN, which is r²SCAN with a share of 1/ε∞ = 0.248 of unscreened exact exchange; the middle-range hybrid HISS; or plain r²SCAN, whose gap is too narrow. The cell has 168 sites, on r²SCAN's lattice, with one mean-value k-point and smooth cutoffs centred on 480 eV (HSE06 and HISS) and 510 eV (DD-r²SCAN and r²SCAN). Each charge's start came from a search of many sites, shapes and spins in r²SCAN and HSE06. HSE06 relaxed those starts. To find two states that a downhill path joins, one charge's structure is then given the other charge and relaxed. Each method relaxed both states at those spins, and followed each along the line through the minima, with closed shells kept unpolarised. Lower electronic states were searched for at both minima's structures, and not at the other points. The points take a looser SCF tolerance than the default, which moved a test's energy by under 0.2 meV. Where the carrier leaves its orbital on the defect, the difference of the two curves is extended as a straight line. Levels have Kumagai and Oba's correction (Phys. Rev. B 89, 195205), and count from that method's own band edges. The ions beyond the cell are added, as a second vibration that a point charge displaces, to the relaxation energies, Huang–Rhys factors, light, barriers and cross-sections. Cross-sections follow Alkauskas, Yan and Van de Walle (Phys. Rev. B 90, 075202), on each method's anharmonic curves. All take HSE06's electron–phonon coupling with the bands within 26 meV of the edge, uncorrected for the cell's charge, and a point charge's Sommerfeld factor at HSE06's harmonic mean mass. That analysis is by our own code. There is no spin–orbit coupling, dispersion term, vibrational entropy or narrowing of the gap by vibrations.", "lab_check": {"result": "This kind missed most of the marks that were set before it was compared with measurements. Only its levels passed. The figures are HSE06's, mostly for Si, Ge and GaN, and no gate oxide or silicon nitride was checked.", "levels": "Passed in HSE06 and DD-r²SCAN, and missed in the other two. 55 of 57 were found, and missed by 0.13 eV on average (10% of the gap), and by up to 0.67. DD-r²SCAN's missed by 0.13, HISS's by 0.18 and r²SCAN's by 0.28. Differences within a host missed by 0.14 eV, which is 90% of their mean size, though those over 0.2 eV had the right sign in 93% of pairs. The only three in oxides (Ga₂O₃ and ZnO) were all about 0.4 eV too shallow (34 to 71% of their depth). HSE06's gaps of GaN and AlN are 8% too narrow, and the other hybrids' 5 to 16% too wide. Oxides' gaps may be further off.", "relaxation_energies": "Missed. 20 were too large by 0.17 eV on average (53% of the measured mean), as an offset and not a factor, and the other hybrids' were larger still. In GaN about 0.07 eV of that comes from how the measured ones are defined. Changes within a host were good to 28%, and those over 0.1 eV had the right sign in 96% of pairs. Ten phonon energies were 37% too low, largely as they leave out the ions beyond the cell.", "light": "Missed. All 16 energies were too low, by 0.45 eV on average (17%; DD-r²SCAN's missed by 12% and HISS's by 11%) and by up to 1.3 in ZnO, though changes over 0.2 eV within a host all had the right sign. Ten widths in GaN were within 11% on average, but their order was unreliable.", "cross_sections": "Missed badly. 30 of 44 got a value. The 16 that release under three times their relaxation energy were off by a median factor of 10, and by up to 10⁵. The other 14 were off by a median factor of about 6,000, and by up to 10¹⁰ or more, nearly all too low, as were all 7 at attractive centres.", "barriers": "Missed. The cross-sections' own had a value for only 11, which missed by 0.02 eV on average, or as much as their size. Of the 16 classical barriers on the curves, 8 were under 0.1 eV, and the rest were 0.12 to 2.3 eV. So a high barrier or a small cross-section here doesn't show that the real capture is slow."}, "known_error": "A random sample, of 69 levels of 25 defects, was repeated in HSE06 in a cell about twice as large, at one k-point. In gaps over 2 eV the levels moved by 0.3% of the gap on average, the relaxation energies by 1.5% of their mean and the barriers by 5% of theirs. In narrower gaps those were 1.3%, 7% and 27%, the last mostly in a few cases. Cross-sections typically moved under twofold, but at worst by over 10⁵ (in Ge). By the later, fuller set of those repeats, about one in nine distances between the minima, and one in seven Huang–Rhys factors, moved by 10% or more. Searching 26 crossings in all coordinates changed their barriers by about 20% of their mean, and lowered 5 by over 0.1 eV. In a small cell, VASP's HSE06 repeated 172 sums of the two relaxation energies to 0.3% of their mean in the wider gaps, and to 0.5% in the narrower. In one more it ended in another electronic state, and was 55% higher. A barrier that rests on an extended curve is rough. Searching 47 defects again, with three times the random moves, found a state that was over 0.1 eV lower at 5 of their 154 stable charges (3%), all in oxides.", "definitions": "Q is the mass-weighted distance along the straight line from the higher charge's minimum (x = 0) to the lower's (x = 1). A charge's relaxation energy is its energy at the other's structure above its own minimum. Its phonon energy is from the cell's curvature along Q about that minimum, and its Huang–Rhys factor counts the phonons in its relaxation. A barrier on the curves is the least classical energy at which the two states meet, with the carrier at its band's edge. Tunnelling or a crossing off the line can make a real activation energy far lower, and a repulsive centre's field adds to it. Marcus's is (released − λ)²/4λ, for the mean relaxation energy λ, where the two are within twofold. A capture is inverted if it releases more than the final charge's relaxation energy. Light's energies are vertical ones, between the level and that band's edge. They're given where they lie in the gap and both charges keep the carrier on the defect, and don't show that it glows. A width is at half height, for a Gaussian. It takes one vibration along the line for all those in the cell, and so is narrower than they would give wherever soft and stiff ones both take part. A cross-section is for direct capture by many phonons alone, into one final structure, and is the coefficient over √(3kT/m), with the density-of-states mass. It leaves out capture through excited or hydrogen-like states, other vibrations, Auger capture and light, so a real one can be far larger. The carrier is taken to be in its band, though many oxides trap holes by themselves. A host's atom between the sites, with an empty site beside it, has sometimes just swung aside by about 1 Å, with its bonds whole. A small v is a vacancy.", "notes_with_values_in_HSE06_unless_they_name_another_method": ["Some of these results are doubtful; see the notes after them."], "band_gap_eV": {"HSE06": 5.77, "DD-r²SCAN": 6.95, "HISS": 6.62, "r²SCAN": 4.99}, "level_above_valence_band_eV": {"HSE06": 5.57, "DD-r²SCAN": 6.27, "HISS": 6.32, "r²SCAN": 4.91}, "distance_between_the_minima_u½Å": {"HSE06": 1.36, "DD-r²SCAN": 1.35, "HISS": 1.32, "r²SCAN": 1.36}, "longest_move_of_an_atom_Å": {"HSE06": 0.09, "DD-r²SCAN": 0.09, "HISS": 0.09, "r²SCAN": 0.09}, "part_of_each_relaxation_energy_from_ions_beyond_the_cell_eV": 0.21, "states": [{"charge": -5, "net_spin_μB": 2, "structure_in_HSE06": "One Si lies between the sites, with 4 N at 1.69 to 1.78 Å. One N lies between the sites, with 2 Si at 1.69 to 1.70 Å and 1 Tc at 2.10 Å. One Tc lies 0.69 Å from a 4-fold site of Si, with 4 N at 2.10 to 2.18 Å and 2 Si at 2.40 Å. A 3-fold site of N is empty, 3.85 Å from the Si, 2.23 Å from the N and 1.11 Å from the Tc. A 4-fold site of Si is empty, 1.18 Å from the Si, 2.87 Å from the N and 4.49 Å from the Tc. The two empty sites are 5.00 Å apart. Of the host's other atoms, these have drawn apart: Si–N from 1.73 to 2.65 Å.", "relaxation_energy_eV": {"HSE06": 0.75, "DD-r²SCAN": 0.79, "HISS": 0.79, "r²SCAN": 0.74}, "phonon_energy_meV": {"HSE06": 50, "DD-r²SCAN": 53, "HISS": 53, "r²SCAN": 50}, "Huang_Rhys_factor": {"HSE06": 12.0, "DD-r²SCAN": 13.0, "HISS": 13.0, "r²SCAN": 12.0}}, {"charge": -6, "net_spin_μB": 1, "structure_in_HSE06": "One Si lies between the sites, with 4 N at 1.68 to 1.78 Å. One N lies between the sites, with 2 Si at 1.68 Å and 1 Tc at 2.09 Å. One Tc lies 0.76 Å from a 4-fold site of Si, with 4 N at 2.09 to 2.27 Å and 2 Si at 2.29 Å. A 3-fold site of N is empty, 3.86 Å from the Si, 2.24 Å from the N and 1.02 Å from the Tc. A 4-fold site of Si is empty, 1.17 Å from the Si, 2.85 Å from the N and 4.52 Å from the Tc. The two empty sites are 5.00 Å apart. Of the host's other atoms, these have drawn apart: Si–N from 1.73 to 2.73 Å.", "relaxation_energy_eV": {"HSE06": 0.77, "DD-r²SCAN": 0.81, "HISS": 0.8, "r²SCAN": 0.76}, "phonon_energy_meV": {"HSE06": 52, "DD-r²SCAN": 54, "HISS": 55, "r²SCAN": 51}, "Huang_Rhys_factor": {"HSE06": 13.0, "DD-r²SCAN": 13.0, "HISS": 12.0, "r²SCAN": 12.0}}], "electron_capture": {"reaction": "Tc_Si(-5) + e⁻ → Tc_Si(-6)", "centre": "repulsive", "energy_released_eV": {"HSE06": 0.2, "DD-r²SCAN": 0.68, "HISS": 0.3, "r²SCAN": 0.08}, "barrier_on_the_curves_eV": {"DD-r²SCAN": 0.01, "HISS": 0.08}, "Marcus's_barrier_eV": {"HSE06": 0.11, "DD-r²SCAN": 0.0, "HISS": 0.08, "r²SCAN": 0.15}, "absorbed_light_that_frees_the_carrier_eV": {"HSE06": 0.95, "DD-r²SCAN": 1.47, "HISS": 1.09, "r²SCAN": 0.82}, "doubts_on_the_cross_section": "A point charge overstates the repulsion of so heavy or weakly screened a carrier.", "direct_multiphonon_cross_section_at_300_K_cm²": {"HSE06": "under 1e-24", "DD-r²SCAN": "under 1e-24", "HISS": "under 1e-24", "r²SCAN": "under 1e-24"}, "in_HSE06": {"coupling_eV_per_u½Å": 0.02, "coupling_taken_at": "Tc_Si(-6)", "Sommerfeld_factor_at_300_K": 3.7e-11}}, "hole_capture": {"reaction": "Tc_Si(-6) + h⁺ → Tc_Si(-5)", "centre": "attractive", "energy_released_eV": {"HSE06": 5.57, "DD-r²SCAN": 6.27, "HISS": 6.32, "r²SCAN": 4.91}, "barrier_rests_on_an_extended_curve_in": "HSE06, DD-r²SCAN, HISS and r²SCAN", "barrier_on_the_curves_eV": {"HSE06": "over 2.5", "DD-r²SCAN": "over 2.5", "HISS": "over 2.5", "r²SCAN": "over 2.5"}, "Marcus's_barrier_eV": {"HSE06": "over 2.5", "DD-r²SCAN": "over 2.5", "HISS": "over 2.5", "r²SCAN": "over 2.5"}, "emitted_light_eV": {"HSE06": 4.82, "DD-r²SCAN": 5.48, "HISS": 5.53, "r²SCAN": 4.17}, "its_width_at_0_K_eV": {"HSE06": 0.53, "DD-r²SCAN": 0.54, "HISS": 0.55, "r²SCAN": 0.52}, "doubts_on_the_cross_section": "In HSE06 the capture releases over three times its relaxation energy, where one vibration gives far too little, and other routes usually take over. An attractive centre often captures much faster through its hydrogen-like states.", "direct_multiphonon_cross_section_at_300_K_cm²": {"HSE06": "under 1e-24", "DD-r²SCAN": "under 1e-24", "HISS": "under 1e-24", "r²SCAN": "under 1e-24"}, "in_HSE06": {"coupling_eV_per_u½Å": 0.024, "coupling_taken_at": "Tc_Si(-5)", "Sommerfeld_factor_at_300_K": 120.0}}, "agreement_between_methods": {"the_level_lies": {"in the gap's upper half": "HSE06, DD-r²SCAN, HISS and r²SCAN"}, "the_lower_barrier_on_the_curves_is": {"the electron's": "HSE06, DD-r²SCAN, HISS and r²SCAN"}, "the_electron's_capture_is": {"not inverted": "HSE06, DD-r²SCAN, HISS and r²SCAN"}, "the_hole's_capture_is": {"inverted": "HSE06, DD-r²SCAN, HISS and r²SCAN"}, "range_of_λ_among_the_hybrids_as_percent_of_its_mean": 5}, "atoms_in_HSE06": {"orbital_that_takes_the_carrier": "By Löwdin's projections at x = 0.5 and one k-point, which can make like atoms differ, it has 69% on Tc1 (mostly d), and 2% on the half of the atoms that is furthest from the defect.", "bonds_and_near_distances_that_change_most_Å_from_-5_to_-6": ["Si2–Tc1 2.399 → 2.294", "Si3–Tc1 2.397 → 2.292", "N7–Tc1 2.170 → 2.267", "N6–Tc1 2.169 → 2.265", "Si5–N9 1.766 → 1.799", "Si6–N10 1.765 → 1.798"], "columns": "atom | place at x = 0, in Å from the defect's middle | move to x = 1, in Å | moments at x = 0 and 1, in μB | Bader charges likewise", "nearest_atoms": ["Si1 | -0.62 1.40 0.00 | 0.02 0.02 0.00 | 0.01 0.01 | 3.17 3.16", "N1 | -0.47 -0.28 0.00 | 0.02 0.03 0.00 | 0.04 0.05 | -2.15 -2.18", "Tc1 | 1.27 -1.45 0.00 | -0.05 -0.06 0.00 | 1.53 0.80 | 0.84 0.41", "Si2 | -0.12 -2.73 1.48 | 0.05 0.01 -0.01 | 0.03 0.01 | 2.15 2.09", "Si3 | -0.12 -2.73 -1.48 | 0.05 0.01 0.01 | 0.03 0.01 | 2.15 2.09", "Si4 | -1.91 -1.19 0.00 | 0.06 0.00 0.00 | 0.01 0.01 | 3.16 3.16", "N2 | 1.03 1.91 0.00 | 0.01 0.04 0.00 | 0.00 0.00 | -2.40 -2.40", "N3 | -1.49 1.94 1.46 | 0.00 0.01 0.00 | 0.00 0.00 | -2.40 -2.40", "N4 | -1.49 1.94 -1.46 | 0.00 0.01 0.00 | 0.00 0.00 | -2.40 -2.40", "N5 | -0.50 4.39 0.00 | -0.01 0.00 0.00 | 0.00 0.00 | -2.32 -2.32", "N6 | 1.99 -0.22 1.64 | 0.08 0.04 -0.01 | 0.06 0.01 | -2.24 -2.28", "N7 | 1.99 -0.22 -1.64 | 0.07 0.04 0.01 | 0.05 0.01 | -2.24 -2.28", "N8 | 3.27 -2.31 -0.01 | 0.00 -0.01 0.00 | 0.04 0.03 | -2.24 -2.26", "Si5 | 1.93 -1.23 2.94 | -0.02 -0.01 -0.06 | 0.02 0.01 | 3.19 3.18", "Si6 | 1.94 -1.24 -2.95 | -0.02 -0.01 0.06 | 0.02 0.01 | 3.19 3.18", "N9 | 1.91 -0.29 4.43 | -0.01 -0.01 -0.02 | 0.00 0.00 | -2.41 -2.40", "N10 | 1.91 -0.29 -4.44 | 0.00 -0.01 0.02 | 0.00 0.00 | -2.41 -2.40"]}, "curves_in_HSE06": {"columns": "x | Q in u½Å | the cell's energy in eV above its own minimum, of Tc_Si(-5) | of Tc_Si(-6). Brackets mark a point that the curve leaves out, as one charge's electrons are changing their state there or before it, and a dash one that wasn't obtained.", "points": ["-2.21 | -3.01 | 2.589 | –", "-1.61 | -2.18 | 1.392 | (3.389)", "-1.04 | -1.42 | 0.595 | 2.217", "-0.50 | -0.68 | 0.139 | 1.240", "0.00 | 0.00 | 0.000 | 0.568", "0.25 | 0.34 | 0.035 | 0.324", "0.50 | 0.68 | 0.140 | 0.146", "0.75 | 1.02 | 0.312 | 0.037", "1.00 | 1.36 | 0.547 | 0.000", "1.49 | 2.02 | 1.177 | 0.146", "1.99 | 2.70 | (2.074) | 0.609", "2.48 | 3.38 | – | 1.408", "3.00 | 4.07 | – | 2.609"]}, "host_crystal": {"primitive_cell_Å": ["0.0000 0.0000 -2.9061", "3.8027 -6.5865 0.0000", "-7.6055 0.0000 0.0000"], "supercell_matrix": [[0, 2, 1], [0, 1, -1], [-4, -1, 0]], "nearest_image_Å": 13.2, "means_over_directions_in_r²SCAN": {"optical_permittivity": 4.02, "static_permittivity": 7.75, "mean_longitudinal_optical_phonon_meV": 130}, "masses_of_one_band_and_valley_in_HSE06": {"electron": {"density_of_states": 0.71, "harmonic_mean": 0.47}, "hole": {"density_of_states": 1.0, "harmonic_mean": 0.96}}}, "notes_on_the_results": {"notes_with_values_in_HSE06_unless_they_name_another_method": ["In HSE06, DD-r²SCAN, HISS and r²SCAN the charge correction of Tc_Si(-5) is large or fits poorly, so the level is less sure.", "In HSE06, DD-r²SCAN, HISS and r²SCAN the charge correction of Tc_Si(-6) is large or fits poorly, so the level is less sure."]}, "run_times": ["HSE06 relaxation and search for lower electronic states in our DFT code, 3 runs (168 atoms): 25 to 41 s each on one H100.", "HSE06 in our DFT code: both charges' relaxations, the points of both curves, and the searches for lower electronic states (168 atoms): 212 s on one H100.", "HSE06 relaxation of the perfect supercell, and band edges in the primitive cell, in our DFT code (168 atoms): 27 s on one H200.", "HSE06 electron–phonon couplings with the band edges in our DFT code (168 atoms): 141 s on one H100.", "DD-r²SCAN in our DFT code: both charges' relaxations, the points of both curves, and the searches for lower electronic states (168 atoms): 257 s on one H100.", "DD-r²SCAN relaxation of the perfect supercell, and band edges in the primitive cell, in our DFT code (168 atoms): 17 s on one H200.", "HISS in our DFT code: both charges' relaxations, the points of both curves, and the searches for lower electronic states (168 atoms): 256 s on one H100.", "HISS relaxation of the perfect supercell, and band edges in the primitive cell, in our DFT code (168 atoms): 37 s on one H200.", "r²SCAN in our DFT code: both charges' relaxations, the points of both curves, and the searches for lower electronic states (168 atoms): 635 s on 32 vCPUs (Intel Xeon).", "r²SCAN relaxation of the perfect supercell, and band edges in the primitive cell, in our DFT code (168 atoms): 12 s on 32 vCPUs (AMD EPYC)."]}